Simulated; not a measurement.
{"what": "the C 1s XPS line at a defect", "defect": "C in place of Si (an antisite)", "place": "6.4 Å into the 4H-SiC from interface 2, the C face, (000-1), of 4H-SiC under SiO₂", "stack": "SiO₂ on the polar faces of 4H-SiC", "model": "The clean cell has 282 atoms and is 11.1 × 11.1 Å in the plane. It repeats 15 Å of 4H-SiC and 11 Å of amorphous SiO₂, with no vacuum. In the plane the 4H-SiC has r²SCAN's lattice constant (a = 3.078 Å). The film is one small, fully bonded network of about 2.2 g/cm³, which stands in for the glass. Interface 1 has 11 Si–O bonds to the film, with one C adatom on three Si. Interface 2 has eight C–Si and three C–O bonds to the film. The cell is one of 48 networks that were annealed by switching bonds under a model of springs, with eight H atoms on chosen sorts of site. The learned potential PET-MAD relaxed the lowest, and r²SCAN chose among eight for a low energy, a clean gap, a small field in the channel and a usual density. The cell was aged until 47 anneals and pushes with PET-MAD proposed nothing that r²SCAN put 0.01 eV lower. r²SCAN then relaxed its atoms and its period. A real interface has many local structures, and this is only one.", "method": "XPS binding energies by ΔSCF in VASP 6.6.1, with plane waves to 420 eV and PAW potentials, in the screened hybrid HSE06, the meta-GGA r²SCAN and the GGA PBEsol, each self-consistent. A binding energy is the total energy with one core electron taken from one atom, less the ground state's, with the atoms held. The valence electrons relax about the hole. The hole is spherical and has no spin, and the other core electrons are frozen, so there are no multiplets, spin–orbit splittings, satellites or widths. The structures were relaxed beforehand in our DFT code's HSE06. The runs have the one k-point (¼, ¼, ¼). The electron leaves the cell, and the hole's periodic images are removed by this study's own solution of Komsa and Pasquarello's model, with the layers' calculated optical permittivities. That leaves a lone hole at its nearest interface, with the thick layer on each side going on for ever, and with any layer of under 8.5 Å between them as it is. No layer has free carriers. The defect has the lowest form that a search found near its site, from starts that were built by rule or proposed by learned potentials. It's named as it was built, and its bonds show what it became. Only a few of the added and near atoms have a hole. Most near ones were picked for a bond to an added atom or for the largest change of their potential in our DFT code, so they aren't typical. Each charge has the spin that a search for lower electronic states found in our DFT code, and keeps it with the hole. Of the charges that stayed at the defect, those given are up to three that HSE06 has lowest as the Fermi level crosses the gap of 4H-SiC, with the one at its top, and the neutral one of a bare O vacancy. None under −4 was tried, and those over +4 only for some impurities and added protons. The defect's own images are removed by that model too, with static permittivities, and its cell is lined up with the clean stack at the far atoms. The PAW files are C, H, O and Si_GW. VASP's warning from BRMIX comes once, as a charged cell's run starts from neutral atoms' densities, and is harmless there. Where mixing didn't settle, a run went on by direct minimisation, and any error from FEXCP is that first try's.", "known_errors": "Against measurements, this study's HSE06 values (r²SCAN's at metals) were off on average by 0.32 eV (28.4%) in 55 shifts of atoms at interfaces or defects (with the right sign in 50 of the 51 of 0.3 eV or more), 0.33 eV (12.1%) in 16 shifts between layers (with the right sign in 16 of the 16 of 0.3 eV or more) and 0.42 eV (42% of a typical shift of 1 eV) in 38 lines counted from another element's or from a metal's Fermi level. Our marks are 25% with nine right signs in ten for each of the first two groups, and 0.5 eV for the third. By those, the first misses. Without GeO₂'s values, whose miss led us to change Ge's PAW file, the first group was 0.29 eV (26.6%) off, and the first misses. 49 more measured values have no calculated one. A measured peak's assignment to a bonding is itself often inferred, and some were measured on another shell, as Ga's and Ge's 3d. As a test of the frozen core, HSE06's shifts between gas molecules were set against all-electron ΔSCF in PySCF: C 1s was, on average over 6 shifts, 0.09 eV (2%) off, mostly too large. In r²SCAN, a cell of twice the area moved six shifts in three clean stacks by up to 0.04 eV (4% of a shift of 1 eV), and a 4 × 4 mesh of k-points by up to 0.01. A shift between two layers includes this model's interface dipole. Its error can only be judged from the band offsets, which have the functional's own error too. In our DFT code's HSE06 its barrier for holes from 4H-SiC into amorphous SiO₂, at its (0001) face, is 0.64 eV (23%) under the median of 4 laboratories' measurements, which span 1.1 eV. Over this study's defects the size checks average 0.02, 0.03 and 0.07 eV at charges 0, ±1 and ±2 (about 9, 3 and 6% of the initial-state changes), though far-reaching forms have none. At ±3 and ±4, where few have one, the correction for the defect's images averages 0.4 eV (25%). No higher charge has one, so those are the least sure. ", "conventions": "A shift is positive where the binding energy is higher, and counts from a layer's mean line in the clean stack: C 1s from that of the 4H-SiC. A mean line is that of the layer's regular inner atoms, with their mean initial state and the mean screening of up to three of them. A shift's initial-state part is that of the core's Kohn–Sham level in the ground state, and its final-state part is the rest, which comes from how the hole is screened. Each binding energy is calculated as a difference from the same line in a gas, and put on an absolute scale by the measured C 1s at 290.91 eV in CH₄ (as given in Huang, J. Chem. Theory Comput., 20, 7990, 2024). A shift uses no measured value. The valence edge of 4H-SiC is its bulk's, at the layer's middle in the clean stack, in each functional's own bands, and a crystal's includes spin–orbit coupling. Its distance from this cell's last filled level is our DFT code's, with r²SCAN's for PBEsol. A measurement from the Fermi level is higher by that level's height over the edge. An IAO charge is an atom's charge in our DFT code's intrinsic atomic orbitals, in HSE06, without the hole. Atoms keep their numbers in the clean stack. A depth counts from the plane that divides two layers, which an interface's own atoms can lie on either side of. Interface 1 is the Si face, (0001), of 4H-SiC under SiO₂. Interface 2 is the C face, (000-1), of 4H-SiC under SiO₂. Added atoms follow the last. A change is an atom's binding energy with the defect, less its own in the clean stack. Places in Å count from the defect's centre, with z across the layers. A size check is what a cell of twice the area, relaxed again, would add to a line's initial-state part, going by the potential at that atom in our DFT code's HSE06. The values don't include it.", "mean_lines_of_the_clean_stack": [{"line": "C 1s", "layer": "4H-SiC", "inner_atoms": 60, "of_which_a_hole_counts_in_the_mean": 1, "shift_eV": "the zero", "C 1s binding energy from the valence edge of 4H-SiC, eV": {"HSE06": 281.51, "r²SCAN": 281.81, "PBEsol": 282.26}, "standard_deviation_of_their_initial_state_shifts_in_PBEsol_eV": 0.1, "slope_of_the_layer's_initial_state_shifts_along_z_in_PBEsol_eV_per_nm": -0.16, "part of the line that is screening by the other layers, in the continuum model, eV": 0.04}], "the_same_atoms_in_the_clean_stack": [{"atom": "C74", "place": "5.8 Å into the 4H-SiC from interface 2", "bonds_angstrom": {"Si59": 1.88, "Si88": 1.881, "Si90": 1.884, "Si78": 1.884}, "iao_charge": -1.07, "C 1s shift, eV": {"HSE06": -0.04, "r²SCAN": -0.04, "PBEsol": -0.04}, "parts_of_PBEsol's_shift_eV": {"initial_state": -0.05, "final_state": 0.01}}, {"atom": "C67", "place": "5.8 Å into the 4H-SiC from interface 2", "bonds_angstrom": {"Si81": 1.883, "Si90": 1.885, "Si76": 1.889, "Si52": 1.892}, "iao_charge": -1.06, "C 1s shift, eV": {"HSE06": 0.01, "r²SCAN": 0.01, "PBEsol": 0.01}, "parts_of_PBEsol's_shift_eV": {"initial_state": 0.01, "final_state": 0.0}}], "with_the_defect": [{"charge": "0", "net_spin_moment_mu_B": 0, "Fermi levels at which our DFT code's HSE06 has it lowest of the charges that stayed at the defect, in eV over the valence edge of 4H-SiC where that layer comes nearest, in a gap of 3.13 eV": [0.0, 3.13], "place": "6.4 Å into the 4H-SiC from interface 2", "new_bonds_angstrom": {"C67–C283": 1.67, "C74–C283": 1.66, "C75–C283": 1.66, "C105–C283": 1.66}, "atoms_with_a_hole": [{"atom": "C283", "which": "added", "place": "6.4 Å into the 4H-SiC from interface 2", "bonds_angstrom": {"C105": 1.655, "C75": 1.656, "C74": 1.664, "C67": 1.667}, "iao_charge": 0.1, "C 1s shift, eV": {"HSE06": 3.45, "r²SCAN": 3.39, "PBEsol": 3.23}, "parts_of_PBEsol's_shift_eV": {"initial_state": 3.31, "final_state": -0.08}, "size_check_eV": -0.01}, {"atom": "C74", "which": "bonded to the added C", "place": "5.8 Å into the 4H-SiC from interface 2", "bonds_angstrom": {"C283": 1.664, "Si59": 1.92, "Si88": 1.93, "Si78": 1.932}, "iao_charge": -0.77, "C 1s shift, eV": {"HSE06": 0.65, "r²SCAN": 0.62, "PBEsol": 0.6}, "parts_of_PBEsol's_shift_eV": {"initial_state": 0.71, "final_state": -0.11}, "change_eV": {"HSE06": 0.69, "r²SCAN": 0.66, "PBEsol": 0.64}, "parts_of_PBEsol's_change_eV": {"initial_state": 0.76, "final_state": -0.12}, "size_check_eV": -0.01}, {"atom": "C67", "which": "bonded to the added C", "place": "5.9 Å into the 4H-SiC from interface 2", "bonds_angstrom": {"C283": 1.667, "Si81": 1.931, "Si52": 1.932, "Si76": 1.94}, "iao_charge": -0.76, "C 1s shift, eV": {"HSE06": 0.69, "r²SCAN": 0.66, "PBEsol": 0.64}, "parts_of_PBEsol's_shift_eV": {"initial_state": 0.77, "final_state": -0.13}, "change_eV": {"HSE06": 0.69, "r²SCAN": 0.65, "PBEsol": 0.64}, "parts_of_PBEsol's_change_eV": {"initial_state": 0.76, "final_state": -0.12}, "size_check_eV": -0.01}], "near_atoms_angstrom": {"C283": [0.0, 0.0, 0.0], "C105": [0.0, 0.0, 1.66], "C75": [-1.13, 1.08, -0.55], "C74": [-0.38, -1.52, -0.56], "C67": [1.51, 0.44, -0.56], "Si60": [-1.25, 1.19, -2.46], "Si120": [-1.69, -0.48, 2.44], "Si109": [1.27, -1.22, 2.44], "Si106": [0.42, 1.71, 2.44], "Si84": [-0.83, 2.9, -0.01], "Si59": [-0.42, -1.69, -2.47], "Si78": [0.87, -2.9, -0.03], "Si52": [1.67, 0.48, -2.48], "Si88": [-2.12, -2.16, -0.04], "Si89": [-2.94, 0.72, 0.0], "Si81": [2.94, -0.73, -0.01], "Si76": [2.11, 2.2, 0.01]}, "PBEsol's initial-state changes of the near atoms' lines, with no hole, eV": {"C105 1s": 0.71, "C75 1s": 0.76, "C74 1s": 0.76, "C67 1s": 0.76, "Si60 2p": 0.02, "Si120 2p": 0.0, "Si109 2p": 0.0, "Si106 2p": 0.01, "Si84 2p": 0.03, "Si59 2p": 0.02, "Si78 2p": 0.02, "Si52 2p": 0.01, "Si88 2p": 0.06, "Si89 2p": 0.03, "Si81 2p": 0.02, "Si76 2p": 0.06}}], "agreement_of_the_functionals_on_the_changes": {"margin": 0.1, "all methods": {"on_each_atom's_sign": {"agree": 2, "disagree": 0}, "on_each_pair's_order": {"agree": 0, "disagree": 0, "too_close_to_tell": 1}}, "r²SCAN against HSE06": {"on_each_atom's_sign": {"agree": 2, "disagree": 0}, "on_each_pair's_order": {"agree": 0, "disagree": 0, "too_close_to_tell": 1}, "mean_difference": -0.035, "mean_absolute_difference_as_percent_of_the_mean_size": 5.1, "mean_absolute_difference_in_changes_between_atoms_as_percent_of_their_mean_size": null}, "PBEsol against HSE06": {"on_each_atom's_sign": {"agree": 2, "disagree": 0}, "on_each_pair's_order": {"agree": 0, "disagree": 0, "too_close_to_tell": 1}, "mean_difference": -0.05, "mean_absolute_difference_as_percent_of_the_mean_size": 7.2, "mean_absolute_difference_in_changes_between_atoms_as_percent_of_their_mean_size": null}}, "median minutes for one hole on 32 CPUs, with each functional starting from the last one's orbitals": {"PBEsol": 2.7, "r²SCAN": 3.1, "HSE06": 17.1}, "run_times": ["single points of the ground state in VASP, in PBEsol, then r²SCAN, then HSE06, 2 runs (282 atoms): 1,246 to 2,307 s each on 32 vCPUs (AMD EPYC, Intel Xeon).", "single points with a core hole in VASP, in PBEsol, then r²SCAN, then HSE06, 6 runs (282 atoms): 1,084 to 2,299 s each on 32 vCPUs (AMD EPYC, Intel Xeon)."]}